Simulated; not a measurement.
{"formula": "Ag6Cu6Sb4SeS12", "space_group": "I-43m", "property": "Mössbauer parameters", "of": {"nucleus": "121Sb"}, "method": {"name": "r²SCAN", "program": "dft", "known_error": "In our tests its isomer shifts missed 16 measured ones by 0.5 mm/s on average, and its quadrupole couplings missed 83 measured ones of various elements, three of them Sb's, by 10% in the median."}, "notes": ["The parameters are for atoms at rest. Velocities are for the γ ray of 37.13 keV. The coupling is eQVzz, for the ground level's tabulated quadrupole moment Q of −543 mb (Stone, IAEA, INDC(NDS)-0833, 2021).", "The hyperfine field rests on the calculated magnetic order, leaves out its orbital and dipolar parts, and isn't given as a value. At Sb in Pd₂MnSb it was 15% too large (Phys. Rev. C 13, OSTI 7362589).", "The isomer shift is against InSb, from the density at the nucleus by a straight line that is fitted to the measured shifts of 16 sites. In our tests that line put InSb itself at +0.47 mm/s, and not at zero. How well it ranks similar crystals hasn't been tested.", "Spin–orbit coupling is left out, which can move the gradients at and beside Sb. In our tests it moved some heavy elements' by next to nothing, and Bi's in Bi₂Se₃ by over half.", "The gradients are those of the magnetic state, whose order, uneven filling of the orbitals or slight distortion can give a site a gradient or an asymmetry that the structure's symmetry forbids."], "caution": "The crystal's structure or ground state is in some doubt; see the notes after the results.", "structure": {"cell": {"a": 10.732}, "sites": [["Ag", "12e", 0.2408, 0, 0], ["Cu", "12d", 0.25, 0.5, 0], ["Sb", "8c", 0.2248, 0.2248, 0.2248], ["Se", "2a", 0, 0, 0], ["S", "24g", 0.1297, 0.1297, 0.6209]], "relaxed_in": "r²SCAN", "starting_structure": "a calculated one from the Open Quantum Materials Database"}, "values": {"sites": {"Sb": {"isomer_shift_mm_per_s": -3.4, "quadrupole_coupling_mm_per_s": 9.89, "Vzz_1e21_V_per_m2": -22.6, "asymmetry": 0, "Vzz_axis": "along ⟨111⟩", "contact_hyperfine_field_T": null}}}, "ground_state": {"method": "r²SCAN", "program": "dft", "energy_above_hull_meV_per_atom": 26, "magnetic_order": "ferromagnetic"}, "notes_on_the_results": {"notes": ["At Sb the calculation gives a contact hyperfine field of zero.", "By Löwdin's projections, Sb's valence shell holds 1.77 s and 2.60 p electrons, of which the p orbital along the axis of Vzz holds 1.06 electrons, and the two across it 0.77 each on average. These counts move charge from anions to cations, so they compare only between sites with like neighbours, and to about 0.03 electron. In our tests such counts followed large changes of a gradient, but not always those of about 10%. In a few test crystals an s electron was worth about −19 mm/s of shift, and a p electron +1.", "The remaining notes are on the crystal's structure and ground state.", "DFT often gives a metal weak moments that the real one lacks, so this one's may not be real.", "The Cu ions lie on a symmetry axis and, by a rough count from the net moment, may have their d level partly filled. Uniform strains that split it led to no clearly lower state, but no run started from a Jahn–Teller distortion that alternates from ion to ion. So r²SCAN could have missed a gap that needs such a distortion, or an order of the orbitals or charges.", "The ground state's Fermi level lies about 0.3 eV below a gap of about 1.0 eV, with 2 holes between them for every 29 atoms."]}, "run_times": {"this_property": ["r²SCAN single point with electric field gradients, 2 runs (29 atoms, spin-polarised): 81 s (5×5×5 k-mesh) and 2.9 min (6×6×6 k-mesh) on 16 vCPUs (Intel Xeon).", "r²SCAN single point (29 atoms, 6×6×6 k-mesh, spin-polarised): 2.3 min on 16 vCPUs (Intel Xeon).", "Together these used 1.7 vCPU-hours."]}}